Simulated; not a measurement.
{"formula": "Cs6RaBr8", "space_group": "R-3", "property": "band gap", "method": {"name": "HSE06, without phonons or spin–orbit coupling, but for the values that name the coupling", "program": "dft"}, "notes": ["The change that spin–orbit coupling makes to the gap is from HSE06 made self-consistent with it.", "Coordinates of k are in the reciprocal axes of the conventional cell.", "The remaining notes are on the crystal's structure and ground state.", "Nearly all the compounds of Ra from which the hull is built are copies of like elements' compounds, so a missing competing phase is likelier than usual."], "structure": {"cell": {"a": 10.534, "c": 21.158}, "sites": [["Cs", "18f", 0.0137, 0.4049, 0.92], ["Ra", "3a", 0, 0, 0], ["Br", "6c", 0, 0, 0.3407], ["Br", "18f", 0.0074, 0.2613, 0.0859]], "relaxed_in": "r²SCAN+rVV10", "starting_structure": "a guess, made by putting other elements into another crystal's structure, with its cell estimated from like compounds, by learned potentials and a fit to DFT's volumes"}, "values": {"band_gap_eV": 5.28, "gap_type": "indirect, but nearly direct", "valence_top_at": "zone-boundary point k = (0, 0, 1.5)", "conduction_bottom_at": "Γ", "least_direct_gap_eV": 5.3, "least_direct_gap_at": "Γ", "band_gap_with_spin_orbit_eV": 5.1, "least_direct_gap_with_spin_orbit_eV": 5.13}, "ground_state": {"method": "r²SCAN+rVV10", "program": "dft", "energy_above_hull_meV_per_atom": 60, "band_gap_eV": 4.61, "band_gap_with_spin_orbit_eV": 4.45, "magnetic_order": "none"}, "notes_on_the_results": {"on_the_method": {"known_error": "In our tests on ten ionic halides to which it gave 4 to 6 eV, HSE06 was 1.1 to 2.6 eV narrower than the measured band gap."}}, "run_times": {"this_property": ["HSE06 single point with band energies, 2 runs (15 atoms, 9 k-points): 9 s (bands at 1 k-point) and 10 s (bands at 3 k-points) on 32 vCPUs (AMD EPYC).", "HSE06+SOC single point with band energies (15 atoms, 9 k-points, bands at 1 k-point): 3.2 min on 32 vCPUs (AMD EPYC).", "Together these used 1.9 vCPU-hours."]}}